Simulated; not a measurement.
{"formula": "CaTa2O6", "space_group": "P-31m", "property": "relaxed structure and formation energy", "method": {"name": "r²SCAN", "program": "dft", "known_error": "On oxides and halides in our tests, it missed measured formation enthalpies by 0.07 eV per atom and volumes by 1% on average. Its competing phases and elements may have used any of our builds. Put on one zero, their energies agreed within 0.13 meV per atom in nine of ten, but about one magnetic run in fifty ended in another state."}, "notes": ["A learned potential took the relaxation's first steps, and DFT finished it. No distortion of lower symmetry was looked for, except any that an order of spins or orbitals brings, so the crystal may be unstable against one.", "The values with spin–orbit coupling rest on a further run, with no atom moved. All the others leave it out.", "The hull is built from a list of measured and predicted phases of these elements, in the same method. Most of those were relaxed by a learned potential and then loosely by DFT, which in a few left the potential's cell as it was.", "In our tests the cohesive energies of 22 transition metals missed by 0.4 eV per atom on average, and a compound carries its elements' errors in proportion.", "The formation energy is relative to fcc Ca, bcc Ta and O₂ molecules.", "In a wide-gap oxide of Ti, V, Nb, Ta, Mo or W, the gap in r²SCAN is typically 0 to 15% below the measured edge of absorption, by our tests."], "structure": {"cell": {"a": 5.277, "c": 4.96}, "sites": [["Ca", "1a", 0, 0, 0], ["Ta", "2d", "1/3", "2/3", 0.5], ["O", "6k", 0.37, 0, 0.283]], "relaxed_in": "r²SCAN", "before_relaxation": {"source": "a calculated one from the Alexandria database", "space_group": "P-31m", "cell": {"a": 5.318, "c": 5.042}, "sites": [["Ca", "1a", 0, 0, 0], ["Ta", "2d", "1/3", "2/3", 0.5], ["O", "6k", 0.3694, 0, 0.2844]]}}, "values": {"formation_energy_eV_per_atom": -3.244, "energy_above_hull_meV_per_atom": 46, "cohesive_energy_eV_per_atom": 7.14, "band_gap_eV": 4.75, "gap_is_direct": false, "least_direct_gap_eV": 4.77, "density_g_per_cm3": 6.91, "volume_Å3_per_atom": 13.29, "magnetic_order": "none", "formation_energy_with_spin_orbit_eV_per_atom": -3.241, "band_gap_with_spin_orbit_eV": 4.73, "least_direct_gap_with_spin_orbit_eV": 4.75, "dimensions_of_bonding": 3, "is_polar": false, "nearest_neighbours_Å": {"Ta–O": 1.99, "Ca–O": 2.4}, "neighbours": {"Ca": "6 O at 2.40 Å [CaO₆ octahedron]", "Ta": "6 O at 1.99 Å [TaO₆ octahedron, angles 80 to 94°]", "O": "2 Ta at 1.99 Å (100° apart) and 1 Ca at 2.40 Å"}, "shortest_distances_of_other_pairs_Å": {"Ta–Ta": 3.05, "Ca–Ta": 3.93}, "lowest_mixture_of_other_formulas": [{"formula": "CaTa4O11", "space_group": "P6_322", "share_of_atoms": 0.593, "formation_energy_eV_per_atom": -3.216, "structure_is_from": "the Materials Project"}, {"formula": "Ca2Ta2O7", "space_group": "P2_1", "share_of_atoms": 0.407, "formation_energy_eV_per_atom": -3.328, "structure_is_by_analogy": true}], "energy_above_that_mixture_meV_per_atom": 18}, "measured": ["Measured on CaTa2O6 (phase not stated): band gap 4.0 eV.", "Measured on CaTa2O6 (Pnma): volume 12.41 Å³/atom (diffraction)."], "notes_on_the_results": {"notes": ["Through its 6 O, Ca shares corners with 12 Ta. Through its 6 O, Ta shares edges with 3 Ta, and corners with 6 Ca.", "The crystal lies 46 meV per atom above another structure of this formula, a measured one (COD 9012587) in space group Pnma. That structure has a formation energy of −3.290 eV per atom and 12.4 Å³ per atom, and is listed with 36 atoms in its primitive cell. On its own mesh of k-points, that structure's gap is 4.1 eV in r²SCAN.", "No moments survive from a start with parallel spins.", "The band gap is indirect, from a point near k = (0.37, 0, 0) to M. At their nearest, the two edges' k-points lie 0.17 Å⁻¹ apart. The least direct gap lies at M. Here k is in the reciprocal axes of the conventional cell."]}, "run_times": {"relaxation_and_ground_state": ["The learned potential PET-MAD, first guess at the structure, which DFT may not use (9 atoms): 23 s on 4 vCPUs (AMD EPYC).", "r²SCAN single point, 3 runs (9 atoms): from 6 s (4×4×4 k-mesh) to 11 s (392 k-points) on 4 vCPUs (AMD EPYC), summing to 28 s.", "r²SCAN relaxation (9 atoms, 96 k-points, 6 steps): 12 s on 4 vCPUs (AMD EPYC).", "r²SCAN single point with band energies, 2 runs (9 atoms, 96 k-points): 9 s (bands at 18 k-points) and 13 s (bands at 82 k-points) on 4 vCPUs (AMD EPYC).", "r²SCAN+SOC single point with band energies (9 atoms, 4×4×4 k-mesh, bands at 10 k-points): 12 s on 4 vCPUs (AMD EPYC).", "Together these used 6.5 vCPU-minutes."]}}